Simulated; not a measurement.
{"material": "amorphous Zr₀.₇La₀.₃O₁.₈₅ on In₂AsP", "family": "amorphous insulators on silicon, germanium and other cubic channels", "design": {"channel": "In2AsP", "host": "Zr", "guest": "La", "share": 0.3, "nitrogen": 0}, "what": "one periodic stack of amorphous Zr₀.₇La₀.₃O₁.₈₅ and In₂AsP(001), with two interfaces", "formula": "In48La14Zr33As20O99P20", "method": "A stack is periodic, with two abrupt interfaces on In₂AsP(001), and has no native oxide, interlayer, hydrogen or fixed charge. Both of the channel's faces end in In. The insulator has just enough extra anions to take the electrons of the faces' cut bonds. The channel is an unstrained, ordered cell of eight atoms, and not a random alloy. The insulator was melted and quenched between the faces by the learned potential PET-MAD, with every mass set to 25 u, under restraints that keep the channel whole, its back bonds free of anions, the anions apart and the film unpolarised. Then r²SCAN relaxed it for up to about eight steps at one k-point, with the channel's inner planes held, and lined up the two sides by the potentials at their atoms. The insulator's edges are medians over 6 cells of the glass alone, which PET-MAD quenched and r²SCAN relaxed. They are from PBE0 with 1/ε∞ of exact exchange, in one snapshot of PET-MAD's zero-point and 300 K vibrations. The channel's edges are HSE06's at r²SCAN's lattice, with the valence edge raised as spin–orbit coupling raises r²SCAN's. The code is our DFT code, but for the channel's lattice and spin–orbit shift and the glass's ε∞, which are VASP's.", "check_against_measurements": {"summary": "This method failed its check, against internal photoemission from one group on 12 channels and photoemission from seven groups on silicon. Between channels, a change in the insulator's conduction edge over the channel's valence edge was 0.68 eV off (root mean square), where 0.5 was allowed and predicting no change gives 0.70. A change of insulator was 0.69 eV off for electrons, against 0.64, and 0.87 for holes, against 0.92. Without silica, both were about twice as far off as predicting no change. Against internal photoemission, the conduction edges of insulators other than silica lay 0.5 eV too low on silicon, on average, and 0.5 eV too high on germanium. Barriers for holes were 0.7 eV too high on average, and Al₂O₃'s and HfO₂'s on silicon 0.9 to 2.3 eV too high. Nine of the alloy channels weren't compared, SiGe among them. The channel's gap, which the barrier for electrons subtracts, is unchecked, as are the density, the permittivity and the bonds.", "properties": {}}, "caveats": ["The potential feels no long-range field, and it sets where the ions near the interface end up, and so the interface's dipole. Melting eight pairs again in r²SCAN moved their mean barriers by up to 0.7 eV, and the standard errors leave that out.", "A stack has a gap if r²SCAN gives it over 0.3 eV at its one k-point. The others are averaged in, and the mean is unsound if they are the majority.", "By our own rule, a cell is partly crystallised if its cations' strongest Bragg peak is over half a perfect crystal's. Glassy ones have 0.15 to 0.4 of it, and some lie between.", "The hybrid's gaps of these glasses can miss those of real films by about 2 eV either way. Silica's is 9.9 eV against a measured 8.9 (Afanas'ev and Stesmans, 2000)."], "this_stack": {"electron_barrier_ev": 2.858, "hole_barrier_ev": 2.127, "r2scan_gap_at_one_k_point_ev": 1.346}, "mean_of_all_stacks": {"electron_barrier_ev": 2.724, "hole_barrier_ev": 2.262, "percent_with_a_gap": 100.0}, "partly_crystallised": false, "strongest_bragg_peak_of_the_cations": 0.269, "mean_atom_of_the_channel_faces": {"bonds_to_insulator_anions": 2.25, "bonds_to_insulator_cations": 0.0, "bonds_along_the_face": 0.0, "share_with_under_four_bonds": 0.0}, "largest_force_left_ev_angstrom": 0.178, "quench_ps": 13.8, "structure_from_learned_potential": {"lattice_angstrom": [[12.012, 0.0, 0.0], [0.0, 12.012, 0.0], [0.0, 0.0, 31.757]], "sites_fractional": [["In", 0.9974, 0.9907, 0.4675], ["In", 0.2676, 0.3142, 0.4953], ["In", 0.0402, 0.5451, 0.4632], ["In", 0.2598, 0.7697, 0.458], ["In", 0.4873, 0.993, 0.463], ["In", 0.6962, 0.2265, 0.4797], ["In", 0.5069, 0.5058, 0.478], ["In", 0.7785, 0.7787, 0.4814], ["P", 0.138, 0.3781, 0.4323], ["As", 0.3611, 0.1467, 0.4301], ["P", 0.1249, 0.8873, 0.4181], ["As", 0.3915, 0.6255, 0.4234], ["P", 0.6259, 0.3798, 0.4292], ["As", 0.8649, 0.1356, 0.4326], ["P", 0.6366, 0.8767, 0.426], ["As", 0.8755, 0.6416, 0.425], ["In", 0.0069, 0.2533, 0.3817], ["In", 0.2574, 0.016, 0.3772], ["In", 0.0054, 0.753, 0.3752], ["In", 0.2529, 0.5015, 0.3788], ["In", 0.5009, 0.2497, 0.3798], ["In", 0.748, 0.0043, 0.3785], ["In", 0.5161, 0.7567, 0.3775], ["In", 0.7494, 0.5036, 0.3797], ["P", 0.125, 0.125, 0.331], ["As", 0.375, 0.375, 0.331], ["P", 0.125, 0.625, 0.331], ["As", 0.375, 0.875, 0.331], ["P", 0.625, 0.125, 0.331], ["As", 0.875, 0.375, 0.331], ["P", 0.625, 0.625, 0.331], ["As", 0.875, 0.875, 0.331], ["In", 0.004, 0.0, 0.2837], ["In", 0.246, 0.25, 0.2837], ["In", 0.004, 0.5, 0.2837], ["In", 0.246, 0.75, 0.2837], ["In", 0.504, 0.0, 0.2837], ["In", 0.746, 0.25, 0.2837], ["In", 0.504, 0.5, 0.2837], ["In", 0.746, 0.75, 0.2837], ["P", 0.125, 0.375, 0.2364], ["As", 0.375, 0.125, 0.2364], ["P", 0.125, 0.875, 0.2364], ["As", 0.375, 0.625, 0.2364], ["P", 0.625, 0.375, 0.2364], ["As", 0.875, 0.125, 0.2364], ["P", 0.625, 0.875, 0.2364], ["As", 0.875, 0.625, 0.2364], ["In", 0.004, 0.25, 0.1891], ["In", 0.246, 0.0, 0.1891], ["In", 0.004, 0.75, 0.1891], ["In", 0.246, 0.5, 0.1891], ["In", 0.504, 0.25, 0.1891], ["In", 0.746, 0.0, 0.1891], ["In", 0.504, 0.75, 0.1891], ["In", 0.746, 0.5, 0.1891], ["P", 0.125, 0.125, 0.1418], ["As", 0.375, 0.375, 0.1418], ["P", 0.125, 0.625, 0.1418], ["As", 0.375, 0.875, 0.1418], ["P", 0.625, 0.125, 0.1418], ["As", 0.875, 0.375, 0.1418], ["P", 0.625, 0.625, 0.1418], ["As", 0.875, 0.875, 0.1418], ["In", 0.0052, 0.0004, 0.0949], ["In", 0.2479, 0.2466, 0.093], ["In", 0.0071, 0.4963, 0.0919], ["In", 0.2485, 0.7446, 0.0941], ["In", 0.502, 0.0033, 0.0946], ["In", 0.7383, 0.2591, 0.0922], ["In", 0.5079, 0.4968, 0.0943], ["In", 0.7458, 0.746, 0.0951], ["P", 0.1298, 0.3664, 0.0399], ["As", 0.3688, 0.1151, 0.0434], ["P", 0.1293, 0.8735, 0.0481], ["As", 0.3765, 0.6146, 0.0466], ["P", 0.6161, 0.3797, 0.0394], ["As", 0.8697, 0.1257, 0.0481], ["P", 0.614, 0.8658, 0.05], ["As", 0.8656, 0.6172, 0.0435], ["In", 0.0214, 0.2099, 0.9987], ["In", 0.2445, 0.9817, 0.9914], ["In", 0.9838, 0.7693, 0.0064], ["In", 0.2863, 0.4684, 0.9945], ["In", 0.4789, 0.2526, 0.9947], ["In", 0.758, 0.9726, 0.0086], ["In", 0.484, 0.754, 0.9973], ["In", 0.6996, 0.539, 0.991], ["O", 0.465, 0.9341, 0.6885], ["O", 0.884, 0.8838, 0.9719], ["O", 0.0427, 0.7044, 0.9493], ["O", 0.219, 0.5324, 0.7867], ["O", 0.2157, 0.5757, 0.9521], ["Zr", 0.5504, 0.6118, 0.742], ["O", 0.4782, 0.3496, 0.5949], ["O", 0.9814, 0.4773, 0.7565], ["O", 0.3722, 0.8778, 0.4897], ["O", 0.0866, 0.3484, 0.8209], ["O", 0.3171, 0.1805, 0.5371], ["Zr", 0.4967, 0.2247, 0.553], ["O", 0.608, 0.8854, 0.7606], ["Zr", 0.3191, 0.1461, 0.785], ["O", 0.704, 0.3858, 0.6446], ["O", 0.5258, 0.5199, 0.7967], ["Zr", 0.3732, 0.4334, 0.7859], ["O", 0.8096, 0.1447, 0.5895], ["O", 0.6617, 0.8287, 0.5262], ["Zr", 0.986, 0.9762, 0.9282], ["O", 0.9719, 0.7205, 0.5836], ["O", 0.7273, 0.1103, 0.7773], ["O", 0.5371, 0.2428, 0.7217], ["Zr", 0.7546, 0.8072, 0.7551], ["La", 0.9991, 0.5, 0.9451], ["O", 0.4067, 0.7767, 0.7902], ["Zr", 0.5331, 0.8049, 0.6545], ["O", 0.5426, 0.8242, 0.5895], ["O", 0.8868, 0.2582, 0.8509], ["O", 0.6252, 0.6857, 0.966], ["O", 0.2376, 0.9368, 0.6969], ["O", 0.4541, 0.2874, 0.8075], ["O", 0.2811, 0.3075, 0.76], ["Zr", 0.6562, 0.5901, 0.8404], ["O", 0.6551, 0.9377, 0.647], ["La", 0.6008, 0.0555, 0.7138], ["O", 0.9274, 0.4385, 0.8812], ["La", 0.2947, 0.624, 0.6798], ["O", 0.106, 0.1863, 0.597], ["O", 0.8068, 0.6525, 0.8607], ["O", 0.0768, 0.0561, 0.9757], ["La", 0.0853, 0.925, 0.7467], ["Zr", 0.9563, 0.1152, 0.6234], ["O", 0.0661, 0.5413, 0.6047], ["O", 0.307, 0.1403, 0.8464], ["O", 0.1369, 0.4086, 0.8978], ["O", 0.7101, 0.5334, 0.5865], ["O", 0.0865, 0.3358, 0.6948], ["Zr", 0.3742, 0.4766, 0.5734], ["La", 0.6418, 0.2828, 0.7897], ["O", 0.9265, 0.2836, 0.6334], ["Zr", 0.1831, 0.5093, 0.8518], ["O", 0.4155, 0.5007, 0.7254], ["O", 0.6876, 0.7331, 0.6929], ["Zr", 0.9279, 0.4281, 0.8146], ["Zr", 0.0135, 0.6574, 0.6529], ["O", 0.2312, 0.4079, 0.5529], ["O", 0.0998, 0.5868, 0.6988], ["O", 0.7795, 0.6467, 0.5264], ["Zr", 0.9257, 0.7493, 0.8332], ["O", 0.7479, 0.2588, 0.9384], ["O", 0.5271, 0.1859, 0.937], ["O", 0.7945, 0.9411, 0.7146], ["O", 0.1716, 0.6443, 0.4897], ["O", 0.76, 0.4375, 0.8151], ["La", 0.1291, 0.3685, 0.6234], ["O", 0.1435, 0.8959, 0.9161], ["O", 0.4354, 0.0344, 0.7644], ["Zr", 0.8048, 0.8552, 0.6555], ["O", 0.4245, 0.38, 0.5117], ["Zr", 0.1963, 0.0799, 0.5632], ["Zr", 0.2594, 0.7945, 0.8204], ["La", 0.5359, 0.8977, 0.828], ["La", 0.6709, 0.9913, 0.5738], ["La", 0.8742, 0.3702, 0.6958], ["O", 0.6514, 0.2345, 0.8638], ["O", 0.5768, 0.107, 0.5041], ["O", 0.5048, 0.596, 0.5361], ["La", 0.5101, 0.3684, 0.6729], ["O", 0.1536, 0.8101, 0.5508], ["O", 0.3054, 0.0687, 0.9398], ["O", 0.3279, 0.8117, 0.9682], ["O", 0.3331, 0.8951, 0.8627], ["O", 0.8734, 0.9426, 0.6049], ["O", 0.926, 0.7238, 0.7655], ["La", 0.8397, 0.048, 0.8376], ["O", 0.5394, 0.119, 0.5941], ["O", 0.3035, 0.9742, 0.5893], ["O", 0.3615, 0.7891, 0.6364], ["O", 0.9989, 0.5598, 0.5251], ["O", 0.9948, 0.2945, 0.9435], ["O", 0.4515, 0.7254, 0.7096], ["O", 0.3384, 0.4489, 0.8492], ["La", 0.3743, 0.8017, 0.5567], ["Zr", 0.0782, 0.6287, 0.7631], ["Zr", 0.2413, 0.0259, 0.8882], ["O", 0.3174, 0.4622, 0.6348], ["O", 0.6626, 0.2863, 0.5409], ["O", 0.2513, 0.9406, 0.7843], ["Zr", 0.0342, 0.2705, 0.8827], ["O", 0.5955, 0.7348, 0.8642], ["O", 0.7967, 0.8531, 0.8133], ["Zr", 0.2244, 0.8907, 0.6382], ["O", 0.0878, 0.9772, 0.6079], ["O", 0.546, 0.63, 0.6316], ["O", 0.8816, 0.3989, 0.5622], ["O", 0.9488, 0.7939, 0.678], ["Zr", 0.1062, 0.2935, 0.7543], ["O", 0.224, 0.6735, 0.8706], ["O", 0.0891, 0.7896, 0.8114], ["O", 0.3924, 0.3713, 0.9591], ["O", 0.6658, 0.9756, 0.9542], ["O", 0.9508, 0.0203, 0.7799], ["O", 0.9697, 0.0726, 0.6828], ["O", 0.7675, 0.2051, 0.6995], ["O", 0.9218, 0.8667, 0.8806], ["O", 0.8568, 0.0701, 0.9134], ["O", 0.0802, 0.1028, 0.8841], ["Zr", 0.1301, 0.6417, 0.5553], ["Zr", 0.7656, 0.3676, 0.8938], ["Zr", 0.6732, 0.1188, 0.9182], ["O", 0.16, 0.136, 0.7608], ["Zr", 0.7727, 0.3121, 0.5925], ["O", 0.294, 0.6279, 0.5705], ["Zr", 0.8651, 0.1081, 0.734], ["O", 0.1555, 0.7398, 0.6373], ["O", 0.8731, 0.5553, 0.6465], ["O", 0.9336, 0.2584, 0.7568], ["O", 0.0229, 0.5811, 0.8273], ["O", 0.7473, 0.7331, 0.6144], ["La", 0.7265, 0.8132, 0.9129], ["Zr", 0.2055, 0.7325, 0.9321], ["O", 0.0802, 0.0247, 0.524], ["Zr", 0.7, 0.5772, 0.6502], ["Zr", 0.9996, 0.878, 0.5636], ["La", 0.4631, 0.3207, 0.8867], ["O", 0.6197, 0.4601, 0.8818], ["O", 0.6401, 0.5069, 0.7069], ["O", 0.6647, 0.9887, 0.8712], ["O", 0.211, 0.7417, 0.7446], ["Zr", 0.3703, 0.8794, 0.7374], ["O", 0.8018, 0.4874, 0.9434], ["O", 0.9095, 0.8798, 0.5076], ["Zr", 0.8769, 0.5639, 0.5702], ["Zr", 0.6387, 0.6852, 0.564], ["O", 0.6779, 0.6646, 0.7798]]}, "structure_after_r2scan": {"lattice_angstrom": [[12.012, 0.0, 0.0], [0.0, 12.012, 0.0], [0.0, 0.0, 31.757]], "sites_fractional": [["In", 0.9922, 0.9903, 0.4681], ["In", 0.2569, 0.3187, 0.4992], ["In", 0.0501, 0.5551, 0.4631], ["In", 0.2589, 0.7759, 0.4585], ["In", 0.4864, 0.9952, 0.4642], ["In", 0.6909, 0.2307, 0.4831], ["In", 0.5042, 0.5053, 0.4818], ["In", 0.7714, 0.7772, 0.4824], ["P", 0.1399, 0.3814, 0.4333], ["As", 0.3599, 0.1481, 0.4311], ["P", 0.1226, 0.8905, 0.4181], ["As", 0.3894, 0.6264, 0.4257], ["P", 0.6232, 0.3823, 0.431], ["As", 0.8602, 0.1381, 0.4342], ["P", 0.6339, 0.8767, 0.4268], ["As", 0.8768, 0.642, 0.4266], ["In", 0.0052, 0.2529, 0.3828], ["In", 0.2586, 0.0172, 0.3775], ["In", 0.0044, 0.7526, 0.3757], ["In", 0.2548, 0.5027, 0.3792], ["In", 0.5008, 0.2501, 0.3809], ["In", 0.748, 0.0045, 0.3794], ["In", 0.5139, 0.7554, 0.3781], ["In", 0.7507, 0.504, 0.3809], ["P", 0.125, 0.125, 0.331], ["As", 0.375, 0.375, 0.331], ["P", 0.125, 0.625, 0.331], ["As", 0.375, 0.875, 0.331], ["P", 0.625, 0.125, 0.331], ["As", 0.875, 0.375, 0.331], ["P", 0.625, 0.625, 0.331], ["As", 0.875, 0.875, 0.331], ["In", 0.004, 0.0, 0.2837], ["In", 0.246, 0.25, 0.2837], ["In", 0.004, 0.5, 0.2837], ["In", 0.246, 0.75, 0.2837], ["In", 0.504, 0.0, 0.2837], ["In", 0.746, 0.25, 0.2837], ["In", 0.504, 0.5, 0.2837], ["In", 0.746, 0.75, 0.2837], ["P", 0.125, 0.375, 0.2364], ["As", 0.375, 0.125, 0.2364], ["P", 0.125, 0.875, 0.2364], ["As", 0.375, 0.625, 0.2364], ["P", 0.625, 0.375, 0.2364], ["As", 0.875, 0.125, 0.2364], ["P", 0.625, 0.875, 0.2364], ["As", 0.875, 0.625, 0.2364], ["In", 0.004, 0.25, 0.1891], ["In", 0.246, 0.0, 0.1891], ["In", 0.004, 0.75, 0.1891], ["In", 0.246, 0.5, 0.1891], ["In", 0.504, 0.25, 0.1891], ["In", 0.746, 0.0, 0.1891], ["In", 0.504, 0.75, 0.1891], ["In", 0.746, 0.5, 0.1891], ["P", 0.125, 0.125, 0.1418], ["As", 0.375, 0.375, 0.1418], ["P", 0.125, 0.625, 0.1418], ["As", 0.375, 0.875, 0.1418], ["P", 0.625, 0.125, 0.1418], ["As", 0.875, 0.375, 0.1418], ["P", 0.625, 0.625, 0.1418], ["As", 0.875, 0.875, 0.1418], ["In", 0.0084, 0.997, 0.0941], ["In", 0.2514, 0.2418, 0.0921], ["In", 0.0079, 0.4945, 0.092], ["In", 0.2478, 0.7451, 0.0932], ["In", 0.5002, 0.004, 0.0936], ["In", 0.7399, 0.2574, 0.0924], ["In", 0.5082, 0.496, 0.094], ["In", 0.7454, 0.7457, 0.0952], ["P", 0.1283, 0.3621, 0.0415], ["As", 0.3632, 0.1062, 0.0407], ["P", 0.132, 0.8735, 0.0461], ["As", 0.3744, 0.6113, 0.0472], ["P", 0.6172, 0.3763, 0.0405], ["As", 0.8669, 0.1189, 0.0495], ["P", 0.6114, 0.8623, 0.0506], ["As", 0.8627, 0.6135, 0.0448], ["In", 0.0183, 0.2034, 0.0012], ["In", 0.2408, 0.9724, 0.9818], ["In", 0.9832, 0.7637, 0.0073], ["In", 0.2847, 0.4617, 0.996], ["In", 0.4808, 0.2473, 0.9963], ["In", 0.7572, 0.9669, 0.0086], ["In", 0.4822, 0.7501, 0.9978], ["In", 0.6981, 0.5358, 0.9918], ["O", 0.4503, 0.9355, 0.6886], ["O", 0.8841, 0.8795, 0.9737], ["O", 0.038, 0.6942, 0.9509], ["O", 0.22, 0.5544, 0.7968], ["O", 0.2115, 0.5694, 0.9554], ["Zr", 0.528, 0.6248, 0.7478], ["O", 0.4687, 0.3453, 0.5988], ["O", 0.9939, 0.4545, 0.7585], ["O", 0.3712, 0.8809, 0.491], ["O", 0.0872, 0.337, 0.8264], ["O", 0.3057, 0.1813, 0.5383], ["Zr", 0.4843, 0.2244, 0.5544], ["O", 0.6005, 0.8696, 0.7627], ["Zr", 0.3483, 0.1681, 0.7783], ["O", 0.6849, 0.3857, 0.6493], ["O", 0.5105, 0.5328, 0.8033], ["Zr", 0.3633, 0.4457, 0.7917], ["O", 0.7898, 0.1555, 0.5901], ["O", 0.6623, 0.8259, 0.5297], ["Zr", 0.9855, 0.9685, 0.9291], ["O", 0.9588, 0.7202, 0.58], ["O", 0.7196, 0.0929, 0.7832], ["O", 0.4804, 0.2186, 0.7282], ["Zr", 0.7482, 0.7965, 0.7552], ["La", 0.9934, 0.4886, 0.9482], ["O", 0.4049, 0.7545, 0.7867], ["Zr", 0.5194, 0.8081, 0.654], ["O", 0.5352, 0.8266, 0.5896], ["O", 0.8822, 0.2448, 0.8526], ["O", 0.6242, 0.6819, 0.9676], ["O", 0.2186, 0.9103, 0.6958], ["O", 0.4538, 0.2983, 0.8086], ["O", 0.2691, 0.3287, 0.7638], ["Zr", 0.6486, 0.5859, 0.8425], ["O", 0.6454, 0.939, 0.6491], ["La", 0.5857, 0.0425, 0.7182], ["O", 0.9247, 0.4238, 0.8827], ["La", 0.2813, 0.6237, 0.6802], ["O", 0.093, 0.1921, 0.5978], ["O", 0.7973, 0.6499, 0.8654], ["O", 0.0746, 0.0538, 0.976], ["La", 0.069, 0.8963, 0.7476], ["Zr", 0.9372, 0.1252, 0.6209], ["O", 0.0305, 0.5366, 0.6056], ["O", 0.3255, 0.1235, 0.8402], ["O", 0.1309, 0.3939, 0.9048], ["O", 0.7176, 0.5283, 0.5915], ["O", 0.0801, 0.3123, 0.6955], ["Zr", 0.3688, 0.4754, 0.5764], ["La", 0.6461, 0.2746, 0.7917], ["O", 0.9087, 0.2966, 0.6318], ["Zr", 0.1689, 0.4954, 0.8575], ["O", 0.3992, 0.51, 0.731], ["O", 0.6826, 0.7374, 0.6934], ["Zr", 0.9252, 0.4047, 0.8157], ["Zr", 0.993, 0.651, 0.6552], ["O", 0.2238, 0.4068, 0.5574], ["O", 0.085, 0.5749, 0.6973], ["O", 0.7644, 0.6364, 0.5239], ["Zr", 0.9208, 0.7347, 0.8349], ["O", 0.7427, 0.2503, 0.9397], ["O", 0.5242, 0.1777, 0.9389], ["O", 0.788, 0.9381, 0.7177], ["O", 0.1679, 0.6618, 0.4943], ["O", 0.7574, 0.4278, 0.8171], ["La", 0.1188, 0.37, 0.6261], ["O", 0.1452, 0.8906, 0.9225], ["O", 0.4275, 0.0143, 0.7675], ["Zr", 0.7956, 0.8582, 0.6568], ["O", 0.415, 0.3833, 0.5152], ["Zr", 0.1842, 0.0817, 0.5653], ["Zr", 0.251, 0.757, 0.8167], ["La", 0.5158, 0.8931, 0.8296], ["La", 0.6609, 0.9929, 0.5743], ["La", 0.873, 0.3664, 0.6995], ["O", 0.6458, 0.2273, 0.8654], ["O", 0.5735, 0.1077, 0.5062], ["O", 0.5011, 0.5934, 0.54], ["La", 0.4947, 0.366, 0.6787], ["O", 0.1478, 0.8156, 0.5586], ["O", 0.305, 0.0583, 0.9303], ["O", 0.3294, 0.8037, 0.968], ["O", 0.3194, 0.8689, 0.8596], ["O", 0.8586, 0.9471, 0.6037], ["O", 0.9242, 0.711, 0.7637], ["La", 0.8402, 0.0312, 0.8394], ["O", 0.5224, 0.1137, 0.5938], ["O", 0.2888, 0.975, 0.5913], ["O", 0.3492, 0.7892, 0.6348], ["O", 0.0064, 0.5528, 0.5245], ["O", 0.9836, 0.2821, 0.9462], ["O", 0.4393, 0.7277, 0.7071], ["O", 0.324, 0.4377, 0.8553], ["La", 0.3672, 0.8004, 0.5576], ["Zr", 0.0673, 0.6105, 0.764], ["Zr", 0.241, 0.0154, 0.8784], ["O", 0.3115, 0.4591, 0.6384], ["O", 0.6455, 0.294, 0.5425], ["O", 0.2361, 0.9049, 0.7831], ["Zr", 0.0281, 0.2578, 0.8859], ["O", 0.5863, 0.7301, 0.8652], ["O", 0.8035, 0.8434, 0.8123], ["Zr", 0.2027, 0.8792, 0.6352], ["O", 0.0711, 0.9818, 0.6099], ["O", 0.5444, 0.6361, 0.6294], ["O", 0.8641, 0.3938, 0.5556], ["O", 0.9478, 0.8026, 0.6762], ["Zr", 0.1059, 0.2768, 0.7554], ["O", 0.2088, 0.6601, 0.874], ["O", 0.0809, 0.7704, 0.8129], ["O", 0.3935, 0.3665, 0.9617], ["O", 0.6605, 0.9709, 0.956], ["O", 0.953, 0.0255, 0.7781], ["O", 0.9252, 0.0948, 0.6803], ["O", 0.7375, 0.2302, 0.7198], ["O", 0.9239, 0.8565, 0.8813], ["O", 0.8523, 0.0588, 0.9146], ["O", 0.0771, 0.089, 0.8826], ["Zr", 0.1217, 0.646, 0.5606], ["Zr", 0.7607, 0.3597, 0.8953], ["Zr", 0.6684, 0.1108, 0.9183], ["O", 0.1894, 0.1342, 0.7584], ["Zr", 0.7552, 0.3266, 0.5935], ["O", 0.2856, 0.6247, 0.5734], ["Zr", 0.8496, 0.1072, 0.7388], ["O", 0.1413, 0.7214, 0.6342], ["O", 0.8561, 0.5542, 0.6683], ["O", 0.9302, 0.2531, 0.7635], ["O", 0.0079, 0.5652, 0.8281], ["O", 0.7479, 0.7313, 0.6165], ["La", 0.72, 0.8088, 0.9124], ["Zr", 0.2011, 0.724, 0.9332], ["O", 0.0682, 0.0241, 0.526], ["Zr", 0.6903, 0.5751, 0.6554], ["Zr", 0.9861, 0.8807, 0.5644], ["La", 0.4583, 0.313, 0.8883], ["O", 0.6154, 0.4545, 0.884], ["O", 0.6085, 0.516, 0.7085], ["O", 0.6578, 0.9758, 0.8722], ["O", 0.1981, 0.7177, 0.7439], ["Zr", 0.3552, 0.8729, 0.7373], ["O", 0.7983, 0.4772, 0.9452], ["O", 0.9046, 0.8775, 0.5069], ["Zr", 0.8729, 0.5571, 0.5627], ["Zr", 0.6357, 0.6838, 0.5679], ["O", 0.6748, 0.6544, 0.7809]]}, "definitions": "The barrier for holes is the channel's valence edge less the insulator's, and that for electrons is the insulator's conduction edge less the channel's. By our own rule, the glass's valence edge passes over one filled level for every 20 anions, which in oxides usually puts it 0.2 to 0.7 eV under the highest, and with nitrogen can put it further. Its conduction edge passes over up to as many empty levels that are spread over fewer than ten atoms.", "run_times": ["r²SCAN and HSE06 on the channel's crystal in our DFT code (8 atoms): 118 s on 16 vCPUs (AMD EPYC).", "melt, quench and vibrations of the glass with PET-MAD, 6 runs (97 atoms): 1,274 to 2,112 s each on 4 vCPUs (AMD EPYC, Intel Xeon).", "r²SCAN relaxation of the glass in our DFT code, 6 runs (97 atoms): 145 to 419 s each on 16 vCPUs (AMD EPYC).", "levels of the glass in our DFT code, once with HSE06 and twice with dielectric-dependent PBE0, 6 runs (97 atoms): 240 to 477 s each on 16 vCPUs (AMD EPYC, Intel Xeon).", "melt and quench of the insulator on the channel with PET-MAD, 10 runs (234 atoms): 1,081 to 1,976 s each on 16 vCPUs (AMD EPYC).", "r²SCAN relaxation of the stack in our DFT code, 10 runs (234 atoms): 307 to 572 s each on 16 vCPUs (AMD EPYC, Intel Xeon)."]}